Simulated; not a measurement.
{"formula": "LiCuNp2O2Te2", "space_group": "P-4m2", "property": "band gap", "method": {"name": "HSE06, without phonons or spin–orbit coupling", "program": "dft", "known_error": "We have no test on such magnets, and in our tests on four magnetic dioxides of actinides HSE06 missed the measured gap by 0.3 eV on average."}, "notes": ["Whether the gap is direct is judged in the zone of the magnetic cell, which is twice as large as the crystal's primitive cell and folds its bands.", "Spin–orbit coupling, which is left out, splits a partly filled f shell, and may change this gap markedly.", "The remaining notes are on the crystal's structure and ground state.", "A partly filled 5f shell has several states in r²SCAN, and a calculation can end in one that is up to 0.1 eV per atom above the lowest, with another gap and another ranking of the magnetic orders.", "The ground state's moments on neptunium are the spins alone, without the orbital moments that spin–orbit coupling brings. The real moments on neptunium, and their order, may be quite different, or they may vanish.", "r²SCAN puts the filled 5f levels of neptunium too high and the empty ones too low, so the real gap may be much wider than r²SCAN's.", "r²SCAN can choose the wrong magnetic order, or give one to a crystal that really has none."], "structure": {"cell": {"a": 4.104, "c": 9.433}, "sites": [["Li", "1a", 0, 0, 0], ["Cu", "1b", 0.5, 0.5, 0], ["Np", "2g", 0, 0.5, 0.3744], ["O", "1c", 0.5, 0.5, 0.5], ["O", "1d", 0, 0, 0.5], ["Te", "2g", 0, 0.5, 0.8199]], "relaxed_in": "r²SCAN", "starting_structure": "a calculated one from the Open Quantum Materials Database"}, "values": {"band_gap_eV": 2.4, "gap_type": "direct", "least_direct_gap_eV": 2.4, "band_gap_with_spin_orbit_eV": null}, "ground_state": {"method": "r²SCAN", "program": "dft", "energy_above_hull_meV_per_atom": 14, "band_gap_eV": 1.42, "band_gap_with_spin_orbit_eV": 1.28, "magnetic_order": "antiferromagnetic"}, "notes_on_the_results": {"notes": ["HSE06 with spin–orbit coupling isn't set up here for magnets. The change that the coupling makes in r²SCAN would leave a gap of 2.26 eV, but what it does to this partly filled shell there needn't hold in HSE06."]}, "run_times": {"this_property": ["HSE06 single point with band energies (16 atoms, 24 k-points, bands at 6 k-points, spin-polarised): 9.3 min on 16 vCPUs (Intel Xeon).", "PBEsol+U single point, 2 runs (16 atoms, 8 k-points, spin-polarised): 20 s to 1.8 min each on 4 vCPUs (Intel Xeon).", "PBEsol+U search for the lowest filling of the orbitals (16 atoms, 8 k-points, spin-polarised, light settings): 3.9 min on 4 vCPUs (Intel Xeon).", "HSE06 single point with band energies, with its SCF unconverged, 2 runs (16 atoms, 24 k-points, bands at 6 k-points, spin-polarised): 4.9 to 8.8 min each on 16 vCPUs (Intel Xeon).", "Together these used 6.5 vCPU-hours."]}}